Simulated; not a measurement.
{"formula": "Ba2NiWO6", "space_group": "Fm-3m", "property": "the elastic constants, and the bulk, shear and Young's moduli, in a hybrid", "method": {"name": "small strains in a hybrid, starting from the crystal as relaxed in r²SCANh", "program": "dft", "run_in": "r²SCANh", "as_run": ["The DFT code strained the relaxed crystal in r²SCANh. Its stresses aren't corrected for its coarse k-mesh, since we make no such correction for a magnetic insulator."], "in_general": "The crystal is strained slightly along each independent direction, in the hybrid that relaxed it and its own magnetic order. Each cell's atoms are relaxed on a coarse k-mesh, and r²SCAN's change of stress on a fine one corrects for that, except in a magnetic or correlated insulator, or where a strain nearly closes r²SCAN's gap. The moduli are Hill's means at 0 K. The DFT code relaxes the crystal and each strained cell's atoms, and gives the stresses. Our own scripts combine them and fit the constants."}, "notes": ["The DFT code strained the relaxed crystal in r²SCANh. Its stresses aren't corrected for its coarse k-mesh, since we make no such correction for a magnetic insulator."], "values": {"bulk_modulus_in_GPa": 149, "shear_modulus_in_GPa": 79, "Young's_modulus_in_GPa": 202}, "structure": {"cell": {"a": 8.058}, "sites": [["Ba", "8c", 0.25, 0.25, 0.25], ["Ni", "4a", 0, 0, 0], ["W", "4b", 0.5, 0.5, 0.5], ["O", "24e", 0.2614, 0, 0]], "relaxed_in": "r²SCANh", "starting_structure": "a measured one from the Crystallography Open Database"}, "notes_on_the_results": {"notes": ["Elastic constants in GPa (atoms relaxed under strains of about 1%, averaged over magnetic domains): C₁₁ = 227, C₁₂ = 110, C₄₄ = 96.5.", "A polycrystal, by Hill's mean: bulk modulus 149 GPa, shear modulus 79.1 GPa, Young's modulus 202 GPa, Poisson's ratio 0.27."]}, "run_times": {"this_calculation": ["r²SCANh relaxation in a fixed cell for the elastic constants, 5 runs (20 atoms, 16 k-points, spin-polarised): from 26 s to 85 s (both of those: 3 steps) on 16 vCPUs, summing to 3.8 min."]}}